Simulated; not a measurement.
{"formula": "LaCrRuO6", "space_group": "P-1", "property": "Mössbauer parameters", "of": {"nucleus": "99Ru"}, "method": {"name": "r²SCAN", "program": "dft", "known_error": "In our tests its isomer shifts missed 11 measured ones by 0.06 mm/s on average, of a range of 1.9."}, "notes": ["The parameters are for atoms at rest. Velocities are for the γ ray of 89.4 keV. They are calculated without the U, on the structure and in the magnetic order that r²SCAN+U gave. The coupling is eQVzz, for the excited level's tabulated quadrupole moment Q of +231 mb (Stone, IAEA, INDC(NDS)-0833, 2021).", "The hyperfine field rests on the calculated magnetic order, leaves out its orbital and dipolar parts, which can be as large, and isn't given as a value. In our tests on two oxides, with parallel spins, it was 0.9 and 2.9 times the measured one.", "The isomer shift is against Ru metal, from the density at the nucleus by a straight line that is fitted to the measured shifts of 11 sites. Four of those are complex ions, which we calculated in salts of our own choice. We haven't compared this nucleus's calculated couplings with measured ones.", "The gradients are those of the magnetic state, whose order, uneven filling of the orbitals or slight distortion can give a site a gradient or an asymmetry that the structure's symmetry forbids.", "The gradient at Ru depends on how its open d shell is filled, which spin–orbit coupling, left out here, can change. In our tests on four salts of Fe with nearly degenerate d orbitals, the splittings were mostly 1.6 to 3 times too large.", "The remaining notes are on the crystal's structure and ground state.", "r²SCAN+U can choose the wrong magnetic order, or give one to a crystal that really has none.", "With a U, an order of the d orbitals can distort a crystal far more than it really does."], "caution": "The crystal's structure or ground state is in some doubt; see the notes after the results.", "values": {"sites": {"Ru": {"isomer_shift_mm_per_s": 0.05, "quadrupole_coupling_mm_per_s": 0.48, "Vzz_1e21_V_per_m2": 6.19, "asymmetry": 0.34, "Vzz_axis": "at 79° to its shortest bond (to O)", "contact_hyperfine_field_T": null}}}, "structure": {"cell": {"a": 5.066, "b": 5.084, "c": 10.365, "alpha": 90.19, "beta": 90.73, "gamma": 119.14}, "sites": [["La", "1a", 0, 0, 0], ["La", "1b", 0, 0, 0.5], ["Cr", "2i", 0.3308, 0.6723, 0.2507], ["Ru", "2i", 0.3314, 0.6711, 0.7502], ["O", "2i", 0.0062, 0.3729, 0.3544], ["O", "2i", 0.0085, 0.6226, 0.147], ["O", "2i", 0.3673, 0.3684, 0.65], ["O", "2i", 0.3704, 0.3721, 0.1491], ["O", "2i", 0.3726, 0.0033, 0.8556], ["O", "2i", 0.3779, 0.9903, 0.3533]], "relaxed_in": "r²SCAN+U (U = 1 eV on Cr)", "starting_structure": "a calculated one from the Open Quantum Materials Database"}, "ground_state": {"method": "r²SCAN+U", "program": "dft", "energy_above_hull_meV_per_atom": 31, "magnetic_order": "antiferromagnetic", "kind_of_order_is_decided_in_this_method": false}, "notes_on_the_results": {"notes": ["At Ru the calculation gives a contact hyperfine field of size 46.3 T.", "By Löwdin's projections, Ru's d orbitals hold 5.97 electrons, and dxy + dx²−y² − (dxz + dyz)/2 − dz² is +0.02, with z along the axis of Vzz. These counts move charge from anions to cations, so they compare only between sites with like neighbours, and to about 0.03 electron. A positive imbalance makes Vzz more positive, but uneven p orbitals, which aren't counted, often outweigh it.", "The remaining notes are on the crystal's structure and ground state.", "The crystal's structure is within 0.1 Å of space group C2/c.", "The crystal's relaxation began in space group P-31c with 18 atoms in the primitive cell, and didn't keep that symmetry.", "The magnetic order is undecided, since the states that were compared may fill their orbitals differently.", "The electrons with a U may settle in several states, and this is the lowest that a search found in this cell.", "The crystal has moments on Ru, which has no U, and in our tests on such compounds the gap in r²SCAN+U was typically a third of HSE06's.", "The ground state leaves out spin–orbit coupling, which is strong on Ru, and can change or remove the moments, and with them the order and any gap."]}, "run_times": {"this_property": ["r²SCAN single point, 3 runs (36 atoms, spin-polarised): from 33 s (24 k-points) to 1.8 min (96 k-points) on 16 vCPUs (AMD EPYC), summing to 3.9 min.", "r²SCAN single point with electric field gradients (36 atoms, 96 k-points, spin-polarised): 88 s on 16 vCPUs (AMD EPYC).", "Together these used 86 vCPU-minutes."]}}